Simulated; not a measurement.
{"formula": "Ba2GeS4", "space_group": "P2_1/m", "property": "Seebeck coefficient against doping and temperature", "of": {"carriers": "electrons"}, "method": {"name": "Boltzmann equation at a constant relaxation time, on HSE06's bands with spin–orbit coupling, as our own script fitted them to its levels and r²SCAN's", "program": "The DFT code and BoltzTraP2 26.3.1", "known_error": "In our only tests with gaps over 1 eV in r²SCAN, on three oxides and TiCoSb, whose gaps reach 2.2 eV, it fell short of all 14 measured coefficients, typically by a third. Our checks add no k-points between the lines that a note describes, so a value can occasionally be off by several times what they show, above all where many bands cross near an edge, as in a supercell."}, "notes": ["Each mass is that of one parabolic band with as many electrons and the same conductivity or Seebeck coefficient.", "The values without an axis are for grains of all orientations side by side. In so low a symmetry the axes are the conductivity's principal ones, which are found anew at each doping and temperature.", "While one sign of carrier conducts, the coefficient depends on how the relaxation time changes with energy, and not on its length. The second set of values has scattering in proportion to the density of states, which in doped crystals missed measurements by more, nearly always falling short, and sometimes had the wrong sign.", "The highest power factor is sought among the dopings of 10¹⁷ to 10²¹ per cm³ that give the coefficient the carriers' own sign, and leave the Fermi level within 0.5 eV of the gap.", "Doping only moves the Fermi level in the static crystal's bands, which is crude at 10²¹ per cm³. Phonon drag and polarons are left out, and whether the crystal can be so doped or so heated isn't calculated.", "The remaining notes are on the crystal's structure and ground state.", "The gap in r²SCAN+rVV10 is typically 20 to 30% too narrow, by our tests."], "structure": {"cell": {"a": 6.7, "b": 6.789, "c": 8.904, "beta": 109.34}, "sites": [["Ba", "2e", 0.208, 0.25, 0.0417], ["Ba", "2e", 0.2944, 0.25, 0.5795], ["Ge", "2e", 0.7954, 0.25, 0.2143], ["S", "2e", 0.5838, 0.25, 0.3594], ["S", "2e", 0.6386, 0.25, 0.951], ["S", "4f", -0.008, 0.0061, 0.7241]], "relaxed_in": "r²SCAN+rVV10", "starting_structure": "a calculated one from the Open Quantum Materials Database"}, "values": {"net_doping_per_cm3": [1e+18, 1e+19, 1e+20, 1e+21], "seebeck_coefficient_microvolt_per_K": {"300 K": [-538, -342, -159, -31], "600 K": [-624, -426, -232, -76], "900 K": [-677, -479, -284, -115]}, "seebeck_coefficient_with_scattering_by_density_of_states_microvolt_per_K": {"300 K": [-472, -278, -110, 2], "600 K": [-567, -369, -179, -31], "900 K": [-620, -422, -228, -65]}, "seebeck_coefficient_by_axis_microvolt_per_K": {"best conducting": {"300 K": [-537, -341, -161, -39], "600 K": [-630, -432, -240, -79], "900 K": [-682, -484, -288, -112]}, "second": {"300 K": [-531, -334, -149, null], "600 K": [-602, -404, -209, null], "900 K": [-650, -452, -256, null]}, "third": {"300 K": [-587, -389, -193, null], "600 K": [null, null, null, null], "900 K": [null, null, null, null]}}, "conductivity_over_relaxation_time_1e18_per_ohm_m_s": {"300 K": [0.036, 0.36, 3.4, null], "600 K": [0.029, 0.28, 2.7, 18], "900 K": [0.023, 0.23, 2.2, 17]}, "conductivity_over_relaxation_time_by_axis_1e18_per_ohm_m_s": {"best conducting": {"300 K": [0.058, 0.57, 5.3, 35], "600 K": [0.047, 0.47, 4.5, 32], "900 K": [0.039, 0.39, 3.8, 29]}, "second": {"300 K": [0.043, 0.42, 3.9, null], "600 K": [0.03, 0.3, 2.8, null], "900 K": [0.022, 0.22, 2.0, null]}, "third": {"300 K": [0.0076, 0.077, 0.87, null], "600 K": [null, null, null, null], "900 K": [null, null, null, null]}}, "fermi_level_above_the_conduction_band_bottom_eV": {"300 K": [-0.09, -0.03, 0.04, 0.21], "600 K": [-0.25, -0.13, 0.0, 0.19], "900 K": [-0.44, -0.26, -0.07, 0.17]}, "conductivity_mass_in_electron_masses": {"300 K": [0.78, 0.79, 0.84, null], "600 K": [0.99, 0.99, 1.0, 1.6], "900 K": [1.2, 1.2, 1.3, 1.7]}, "seebeck_mass_in_electron_masses": {"300 K": [1.4, 1.4, 1.4, 1.0], "600 K": [1.4, 1.4, 1.4, 1.3], "900 K": [1.4, 1.4, 1.4, 1.4]}, "highest_power_factor_over_relaxation_time_1e10_W_per_m_K2_s": {"300 K": null, "600 K": 16, "900 K": 24}, "doping_at_that_power_factor_per_cm3": {"300 K": null, "600 K": 2e+20, "900 K": 4e+20}, "seebeck_coefficient_at_that_power_factor_microvolt_per_K": {"300 K": null, "600 K": -172, "900 K": -169}, "gap_of_these_bands_eV": 3.48}, "ground_state": {"method": "r²SCAN+rVV10", "program": "dft", "energy_above_hull_meV_per_atom": 0, "magnetic_order": "none"}, "notes_on_the_results": {"notes": ["The bands are r²SCAN's, corrected by a fit to HSE06's own levels at 36 k-points. Near the edges the fit misses a point that is left out of it by about 3 meV, on average.", "The bands have a gap of 3.48 eV, against a gap of 2.85 eV in r²SCAN with spin–orbit coupling.", "Within 0.3 eV of their bottom, the conduction bands have minima at Γ (one valley), at the zone-boundary point k = (0.5, 0, 0) (one valley, 0.03 eV higher) and at a point near k = (0.3, 0, 0.04) (2 valleys, 0.22 eV higher). Here k is in the reciprocal axes of the conventional cell. Valleys with a barrier of under 15 meV between them count as one. Where two bands cross, the interpolation can make the crossing look like a valley.", "The sums count the calculated bands' states within 1.2 eV of the band edges, with BoltzTraP2's limit on the Fermi function's argument (fd._FD_XMAX) set to 60. For the second set, our script finds the mean squared velocity at each energy in bins of 0.005 meV, on up to eight randomly shifted k-meshes.", "BoltzTraP2 interpolated the bands from 2,338 k-points that symmetry leaves distinct, and misses further points near the edges by about 1 meV. The crystal's lattice planes lie up to 8.4 Å apart, so each k-point near a band edge was put on a line of 16 across the zone, at right angles to those planes. As a check, the sums were repeated with lines of half as many, and with a Fourier series that is smoother from one line to the next, each time with other random shifts. That changes the given tables of Seebeck coefficients and conductivities by 5% or less, with a coefficient's size taken as at least 86 μV/K and at most 500. Any that it changes by over 5%, or doesn't give, is null, as is an axis's coefficient wherever its conductivity is. So is any mass or power factor that rests on one, or itself changes by over 10%, or whose best doping isn't settled."]}, "run_times": {"this_property": ["r²SCAN single point, 2 runs (14 atoms): 12 s (24 k-points) and 26 s (96 k-points) on 4 vCPUs (AMD EPYC).", "r²SCAN single point with band energies (14 atoms, 24 k-points, bands at 84 k-points): 16 s on 16 vCPUs (AMD EPYC).", "r²SCAN single point with band energies (14 atoms, 24 k-points, bands at 21 k-points): 18 s on 4 vCPUs (AMD EPYC).", "r²SCAN+SOC single point with band energies, 7 runs (14 atoms, 24 k-points): from 9 s (bands at 6 k-points) to 1.8 min (bands at 84 k-points) on 16 vCPUs, summing to 4.7 min.", "Gaussian-process model of a hybrid's correction to the bands, 3 runs: 2 to 3 s each on 4 vCPUs (Intel Xeon), summing to 8 s.", "HSE06+SOC single point with band energies, 2 runs (14 atoms, 12 k-points, light settings): 89 s (bands at 12 k-points) and 94 s (bands at 18 k-points) on 16 vCPUs (AMD EPYC).", "r²SCAN+SOC single point with band energies, 16 runs (14 atoms, 24 k-points): from 63 s to 11 min (both of those: bands at 123 k-points) on 16 vCPUs (Intel Xeon), summing to 65 min.", "BoltzTraP2, band interpolation and Boltzmann transport, 3 runs (14 atoms, 14 bands): from 24 s (1,178 irreducible k-points) to 51 s (2,338 irreducible k-points) on 4 vCPUs (Intel Xeon), summing to 1.9 min.", "BoltzTraP2, band interpolation and search for valleys (14 atoms, 14 bands, 378 irreducible k-points): 4 s on 4 vCPUs (Intel Xeon).", "Together these used 20 vCPU-hours."]}}